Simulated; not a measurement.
{"formula": "Al3BC3", "space_group": "P6_3/mmc", "property": "electric field gradients and quadrupole couplings", "method": {"name": "r²SCAN", "program": "dft", "known_error": "In our tests on 74 crystals, 83 quadrupole couplings of various elements lay typically 10% from the measured ones, and within 25% four times in five, though small ones can be far off."}, "notes": ["The gradients are for atoms at rest. Vzz is the tensor's principal value of largest size. A coupling is the size of eQVzz/h, for the isotope's tabulated quadrupole moment Q (Stone, IAEA, INDC(NDS)-0833, 2021). A site's number counts its element's sites in the structure's order.", "The remaining notes are on the crystal's structure and ground state.", "The gap in r²SCAN is typically 20 to 30% too narrow, by our tests."], "caution": "The crystal's structure or ground state is in some doubt; see the notes after the results.", "structure": {"cell": {"a": 3.411, "c": 15.781}, "sites": [["Al", "2b", 0, 0, 0.25], ["Al", "4f", "1/3", "2/3", 0.1222], ["B", "2a", 0, 0, 0], ["C", "2c", "1/3", "2/3", 0.25], ["C", "4e", 0, 0, 0.091]], "relaxed_in": "r²SCAN", "starting_structure": "a calculated one from the Materials Project"}, "values": {"sites": {"Al1": {"Vzz_1e21_V_per_m2": 7.5, "asymmetry": 0.0, "Vzz_axis": "along c", "isotope": "27Al", "quadrupole_coupling_size_MHz": 26.6, "highest_NQR_line_MHz": 7.97}, "Al2": {"Vzz_1e21_V_per_m2": 0.55, "asymmetry": 0.0, "Vzz_axis": "along c (towards a neighbouring C)", "isotope": "27Al", "quadrupole_coupling_size_MHz": 1.96, "highest_NQR_line_MHz": 0.587}, "B": {"Vzz_1e21_V_per_m2": -4.25, "asymmetry": 0.0, "isotope": "11B", "quadrupole_coupling_size_MHz": 4.17, "highest_NQR_line_MHz": 2.08}, "C1": {"Vzz_1e21_V_per_m2": 0.41, "asymmetry": 0.0}, "C2": {"Vzz_1e21_V_per_m2": -0.74, "asymmetry": 0.0}}}, "ground_state": {"method": "r²SCAN", "program": "dft", "energy_above_hull_meV_per_atom": 6, "magnetic_order": "none"}, "notes_on_the_results": {"notes": ["By Löwdin's projections, Al1's p orbital along the axis of Vzz holds 0.39 electrons, and the two across it 0.53 each on average; Al2's p orbital along the axis of Vzz holds 0.45 electrons, and the two across it 0.48 each on average. These counts move charge from anions to cations, so they compare only between sites with like neighbours, and to about 0.03 electron. In our tests an imbalance of under 0.2 electron followed the gradient poorly.", "The remaining notes are on the crystal's structure and ground state.", "The crystal lies 6 meV per atom above another structure of this formula, one from the Materials Project in space group P6_3cm."]}, "run_times": {"this_property": ["r²SCAN single point with electric field gradients (14 atoms, 363 k-points): 4 s on 4 vCPUs (AMD EPYC).", "r²SCAN single point (14 atoms, 363 k-points): 6 s on 4 vCPUs (AMD EPYC).", "Together these used 40 vCPU-seconds."]}}